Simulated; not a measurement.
{"formula": "HfCoBi", "space_group": "F-43m", "property": "quasiparticle band gap", "method": {"name": "G₀W₀ from r²SCAN with the DFT code's correction for the incomplete basis, without phonons or spin–orbit coupling, but for the values that name the coupling", "program": "The DFT code, with the basis correction from", "known_error": "In our tests on 9 compounds of Fe, Co or Ni, G₀W₀ from r²SCAN with the basis correction and the self-energy's diagonal alone missed 9 measured band gaps by 0.3 eV on average (by 35% in the median) and by 0.4 at worst, and was too wide in 8 and too narrow in 1. Spin–orbit coupling was included in 7 of those tests. In our tests on nine simple compounds of Tl, Pb or Bi, with an extrapolated basis, G₀W₀ from r²SCAN was 0.3 eV too wide on average with spin–orbit coupling."}, "notes": ["If the gap lies between d levels of Co, it is among the least sure in GW, and can change by over 0.5 eV with the functional that GW starts from.", "For the gap with spin–orbit coupling, each band edge is moved as the coupling moves it in r²SCAN.", "Coordinates of k are in the reciprocal axes of the conventional cell."], "values": {"band_gap_eV": 1.24, "gap_type": "indirect", "valence_top_at": "L", "conduction_bottom_at": "X", "least_direct_gap_eV": 1.74, "least_direct_gap_at": "near k = (0.08, 0.08, 0)", "numerical_error_eV": 0.26, "quasiparticle_weight_at_valence_top": 0.69, "quasiparticle_weight_at_conduction_bottom": 0.71, "gap_between_the_same_states_in_r²SCAN_eV": 1.22, "gap_between_the_same_states_with_bare_exchange_eV": null, "band_gap_with_spin_orbit_eV": 1.19, "least_direct_gap_with_spin_orbit_eV": 1.75}, "structure": {"cell": {"a": 6.151}, "sites": [["Hf", "4a", 0, 0, 0], ["Co", "4c", 0.25, 0.25, 0.25], ["Bi", "4b", 0.5, 0.5, 0.5]], "relaxed_in": "r²SCAN", "starting_structure": "a calculated one, made by putting other elements into a structure from the Materials Project or the Crystallography Open Database and relaxing it with the learned potential PET-OMat"}, "ground_state": {"method": "r²SCAN", "program": "dft", "energy_above_hull_meV_per_atom": 0, "band_gap_eV": 1.13, "band_gap_with_spin_orbit_eV": 1.11, "magnetic_order": "none"}, "notes_on_the_results": {"notes": ["In r²SCAN the valence-band top lies elsewhere, at Γ. G₀W₀ puts the band there 0.08 eV below its own top.", "On 343 k-points, with the screening and the empty bands cut off at 100 eV, G₀W₀'s gap is an unconverged 1.31 eV between the final edge states. Extrapolating the mesh, from 128 and 343 points, changes that by 0.00 eV. The DFT code's own correction for the incomplete basis, taken from two further runs on that finer mesh, one without it and one with it and with the program's own choice of bands and screening cutoff, changes it by −0.07 eV. An edge lies between the mesh's points, where the correction is interpolated. The numerical error is about ±0.26 eV, mostly from the basis. The basis's share of that error isn't measured for this crystal, but is taken as 40% of the correction, and at least 0.25 eV.", "An edge lies at a k-point that only the coarser mesh has, so the gap with bare exchange isn't given.", "The compact d levels of Co converge very slowly with the basis in GW, so where they form a band edge, the gap rests on the DFT code's correction for that basis, and may be off by a few tenths of an eV. Its accuracy isn't established for Co, where the error may be larger.", "Spin–orbit coupling changes r²SCAN's gap by under 0.02 eV.", "As is usual, this G₀W₀ takes only the self-energy's diagonal, and linearises the quasiparticle equation. The weights Z are from the runs without the basis correction.", "The DFT code gives the quasiparticle levels and their correction for the basis, and our own scripts extrapolate them in k-points and interpolate them onto a denser mesh of k-points."]}, "run_times": {"this_property": ["G₀W₀@r²SCAN quasiparticle energies with their ground state, 2 runs (3 atoms, 161 bands, 100 eV screening cutoff): 20 s (128 k-points) and 53 s (7×7×7 k-mesh) on 4 vCPUs (Intel Xeon).", "r²SCAN single point with band energies, 2 runs (3 atoms, 6×6×6 k-mesh): 4 s (bands at 19 k-points) and 4 s (bands at 3 k-points) on 4 vCPUs (Intel Xeon).", "G₀W₀@r²SCAN quasiparticle energies without the basis correction, with their ground state (3 atoms, 7×7×7 k-mesh, 161 bands, 100 eV screening cutoff): 25 s on 4 vCPUs (Intel Xeon).", "G₀W₀@r²SCAN quasiparticle energies with the basis correction, with their ground state (3 atoms, 7×7×7 k-mesh, 126 bands, 100 eV screening cutoff): 30 s on 4 vCPUs (Intel Xeon).", "r²SCAN+SOC single point with band energies (3 atoms, 6×6×6 k-mesh, with a search for the band edges over many further k-points): 10 s on 4 vCPUs (Intel Xeon).", "Together these used 9.7 vCPU-minutes."]}}